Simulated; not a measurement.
{"formula": "Ba2DyNbO6", "space_group": "Fm-3m", "property": "point defect", "of": {"defect": "O vacancy"}, "method": {"name": "DD-RSH-CAM supercell at one k-point, with the atoms held where r²SCAN left them after a search in PBEsol, and corrected for its size", "program": "VASP 6.6.1, with our DFT code for the band gap and the permittivities, and pydefect 0.10.1 for the correction", "known_error": "Seven anion vacancies' levels were 0.2 eV from measured ones on average."}, "notes": ["Charges from +2 to 0 were calculated, in a supercell of 60 atoms whose images lie 10.4 Å apart. There, at one mean-value k-point, away from Γ, VASP relaxed seven defect structures with PBEsol, and then, with r²SCAN, the best at each charge that the defect held. A relaxation stops, often at its first step in the second functional, once it is predicted to gain under 4 meV more in the first or 8 meV in the second, and that gain is counted. One that runs out of steps may have up to 50 meV left. The size correction (after Kumagai and Oba) uses a static permittivity of 58.", "The remaining notes are on the crystal's structure and ground state.", "Dy is calculated as trivalent, with its 4f electrons held in the core, so their moment and levels are left out. Its PAW file is pslibrary's, regenerated with an added f projector that was set by agreement with VASP.", "The gap in r²SCAN is usually too narrow, but the 4f levels that are left out, above all Pr's and Tb's, can really lie inside a wide gap, and make the real one narrower still."], "caution": "Some of these results are doubtful; see the notes after them.", "structure": {"cell": {"a": 8.461}, "sites": [["Ba", "8c", 0.25, 0.25, 0.25], ["Dy", "4a", 0, 0, 0], ["Nb", "4b", 0.5, 0.5, 0.5], ["O", "24e", 0.2642, 0, 0]], "relaxed_in": "r²SCAN", "starting_structure": "a calculated one from the Materials Project"}, "values": {"host_band_gap_eV": 5.63, "stable_charges": [2, 1, 0], "further_charges_may_be_stable": true, "transition_levels": [{"charges": "+2/+1", "above_valence_band_eV": 4.18, "below_conduction_band_eV": 1.45}, {"charges": "+1/0", "above_valence_band_eV": 4.9, "below_conduction_band_eV": 0.74}]}, "ground_state": {"method": "r²SCAN", "program": "our DFT code", "energy_above_hull_meV_per_atom": 0, "magnetic_order_without_4f_moments": "none"}, "notes_on_the_results": {"notes": ["The perfect crystal gains by a distortion that a defect or a carrier set off in another calculation, so it is probably unstable at 0 K, and these numbers are for the undistorted form.", "VASP then ran DD-RSH-CAM on three of the defect's structures and on the perfect cell, with the atoms held. Those are the states that were stable in r²SCAN or might become so, and the hybrid hasn't tested any other charge. The valence-band top is the perfect cell's highest level, moved by r²SCAN's step from its k-point to the true top, and the gap of 5.6 eV is DD-RSH-CAM's by our DFT code. The 4f electrons of Dy are held in the core, so any band edge, level or trapping that they would bring is left out. DD-RSH-CAM's share of exact exchange falls from 100% at short range to 22% at long range, which is the inverse of the crystal's electronic permittivity, and is half way between at 0.3 Å. Where a band edge is made of d levels whose shell isn't full, DD-RSH-CAM's gap can be far too wide: by 1 to 3 eV in the monoxides from MnO to NiO (Liu et al., 2020, J. Phys.: Condens. Matter 32, 015502). In our tests it is 0.7 eV too wide in TiO₂, whose shell is empty, and in LiCoO₂, whose cobalt has no moment, it is 6.5 eV where HSE06 gives 4.2.", "As the Fermi level rises through the gap, the defect's charge goes from +2 to +1, then 0. (+2/+1) lies 4.18 eV above the valence-band top and 1.45 eV below the conduction-band bottom. (+1/0) lies 4.90 eV above the valence-band top and 0.74 eV below the conduction-band bottom. No negative state was found to be stable in the gap.", "Counting from the valence-band top, the study from r²SCAN's energies, in HSE06's gap of 4.5 eV, has (+2/+1) at 3.47 eV; (+1/0) at 4.18 eV. That puts (+2/+1) 1.02 eV and (+1/0) 0.31 eV below HSE06's conduction-band bottom.", "At a charge of +2, its nearest Nb (at first 2.00 Å away) moves about 0.15 Å outwards, and its nearest Dy (at first 2.24 Å away) moves about 0.05 Å outwards. At a charge of +1, with one unpaired electron and 56% of the atoms' spin on one Nb and one Dy, its nearest Nb (at first 2.00 Å away) moves about 0.05 Å outwards, and its nearest Dy (at first 2.24 Å away) moves by under 0.05 Å on average. At a charge of 0, its nearest Nb (at first 2.00 Å away) moves by under 0.05 Å on average, and its nearest Dy (at first 2.24 Å away) moves by under 0.05 Å on average.", "No run was made at a negative charge, since the search stops where PBEsol shows no level of the defect's own for more electrons, so such a state isn't ruled out.", "Another form of this crystal is 2 meV per atom lower, so this one may be unstable to a distortion that this supercell can't hold."]}, "run_times": {"this_property": ["Our DFT code, r²SCAN DFPT permittivity and Born charges with their ground state (10 atoms, 4×4×4 k-mesh, 4×4×4 k-mesh for the field's response in a reduced basis, 8×8×8 k-mesh for the sum of the electric susceptibility): 78 s on 4 vCPUs (AMD EPYC).", "Our DFT code, RPA@r²SCAN dielectric matrix at one q-point with its ground state (10 atoms, 4 k-points, 632 empty bands, 150 eV screening cutoff): 9 s on 16 vCPUs (Intel Xeon).", "Our DFT code, DD-RSH-CAM single point (10 atoms, 4×4×4 k-mesh): 31 s on 16 vCPUs (Intel Xeon).", "Our DFT code, r²SCAN single point (10 atoms, 4×4×4 k-mesh): 4 s on 4 vCPUs (AMD EPYC).", "Our DFT code, HSE06 single point (10 atoms, 4×4×4 k-mesh): 18 s on 16 vCPUs (Intel Xeon).", "Our DFT code, r²SCAN single point with band energies (10 atoms, 5×5×5 k-mesh, bands at 4 k-points): 4 s on 4 vCPUs (AMD EPYC).", "Our DFT code, r²SCAN DFPT Γ-point phonons, permittivity and Born charges with their ground state (10 atoms, 4×4×4 k-mesh, 4×4×4 k-mesh for the field's response in a reduced basis, 8×8×8 k-mesh for the sum of the electric susceptibility): 4.0 min on 4 vCPUs (Intel Xeon).", "pydefect, finite-size charge corrections, 8 runs: 1 to 3 s each on 4 vCPUs, summing to 18 s.", "Its runs, timed or not, include those on the perfect crystal, and the semilocal search for the defect's structures."]}}